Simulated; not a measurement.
{"formula": "Y3Si2O8Cl", "space_group": "Pnma", "property": "orbital make-up of the electronic states", "method": {"name": "r²SCAN, with Löwdin's projections of the states", "program": "our DFT code", "known_error": "In our tests on 61 crystals, our DFT code and VASP agreed within 0.05 eV on a centre and 1 point on a share nine times in ten, but another choice of orbitals often changes a share by 10 to 60% of itself, and typically moves a centre by 0.1 eV, or by 0.3 for an early metal's d and 0.7 for a metal's p."}, "notes": ["Our DFT code projects the states on free atoms' orbitals, made orthogonal by Löwdin's method, and our own script averages over energy, so counts and shares are approximate.", "A shell's centre is the mean energy of the middle 80% of its filled states, over all its element's atoms, and its marks are the means around their 10% and 90% points. Its count includes its share of the bonds, so a formally empty shell has one too.", "What a shell has below the lowest energy that is counted, as in the 2s bands of N, O and F, is left out, so its count can be short.", "Energies are from the valence-band top, and states are counted down to −12 eV. A shell may have gaps between its marks, so its centre is a mean and needn't be a level. Weight in a distant band can pull a mark far out, and the centre too.", "The shares of the highest filled and the lowest empty state are means over any states that are degenerate with them. Those within 0.3 eV can differ, since a flatter band nearby can outweigh that state.", "The rest of the states lies in shells that aren't named, such as most elements' outer s, or in no orbital, as between the atoms. Most metals' empty p shells aren't projected on, so their neighbours' counts and shares take in part of that weight.", "The d shell of Y is wide enough to take in part of the neighbours' states, so its weight in the filled states can be too high.", "The remaining notes are on the crystal's structure and ground state.", "The gap in r²SCAN is typically 20 to 30% too narrow, by our tests."], "caution": "The crystal's structure or ground state is in some doubt; see the notes after the results.", "values": {"filled_shells": {"Y 4d": {"electrons_per_atom": 1.1, "centre_eV": -2.85, "lower_mark_eV": -4.8, "upper_mark_eV": -1.1}, "Si 3p": {"electrons_per_atom": 0.9, "centre_eV": -3.87, "lower_mark_eV": -4.5, "upper_mark_eV": -2.2}, "O 2p": {"electrons_per_atom": 5.0, "centre_eV": -2.29, "lower_mark_eV": -4.8, "upper_mark_eV": -0.6}, "Cl 3p": {"electrons_per_atom": 5.4, "centre_eV": -2.3, "lower_mark_eV": -3.7, "upper_mark_eV": -1.0}}, "shares_within_0.3_eV_of_the_valence_band_top_percent": {"O 2p": 94, "Cl 3p": 2, "Y 4d": 1, "the rest": 1}, "shares_within_0.3_eV_of_the_conduction_band_bottom_percent": {"Y 4d": 77, "O 2p": 4, "Cl 3p": 1, "the rest": 18}, "shares_of_the_highest_filled_state_percent": {"O 2p": 93, "Cl 3p": 4, "Y 4d": 1, "the rest": 2}, "shares_of_the_lowest_empty_state_percent": {"Y 4d": 62, "O 2p": 2, "the rest": 36}}, "structure": {"cell": {"a": 6.854, "b": 17.755, "c": 6.182}, "sites": [["Y", "4c", 0.2074, 0.25, 0.1163], ["Y", "8d", 0.0136, 0.5903, 0.3725], ["Si", "8d", 0.0225, 0.5997, 0.8785], ["O", "8d", 0.0112, 0.5306, 0.7098], ["O", "8d", 0.0331, 0.6759, 0.725], ["O", "8d", 0.1684, 0.1178, 0.9689], ["O", "8d", 0.1961, 0.5947, 0.0537], ["Cl", "4c", 0.4591, 0.25, 0.7622]], "relaxed_in": "r²SCAN", "starting_structure": "a measured one from the Crystallography Open Database"}, "ground_state": {"method": "r²SCAN", "program": "our DFT code", "energy_above_hull_meV_per_atom": 0, "magnetic_order": "none"}, "notes_on_the_results": {"notes": ["The remaining notes are on the crystal's structure and ground state.", "Learned potentials relaxed some other structures of this formula and put them higher, and DFT didn't calculate them, so one may still be lower."]}, "run_times": {"this_property": ["Our DFT code, r²SCAN single point with density of states (56 atoms, 48 k-points, 288-point k-mesh for the density of states): 2.7 min on 16 vCPUs (AMD EPYC)."]}}